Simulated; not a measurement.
{"formula": "Sc8P3S4", "space_group": "C2/m", "property": "plasma frequency and Fermi velocity", "method": {"name": "r²SCAN", "program": "The DFT code and BoltzTraP2 26.3.1", "known_error": "In our tests on 28 metals, its plasma frequencies missed the measured ones by 13% in the median and were mostly too high, most of all in the magnets Fe and FeSn, at 1.7 and 2.6 times the measured."}, "notes": ["BoltzTraP2 interpolated the bands from 1550 irreducible k-points. The sums over the Fermi surface are at 300 K, without spin–orbit coupling. The plasma frequency is Drude's, unscreened. All electrons are taken to have one mean free path λ, which isn't calculated. Correlations that make electrons heavier are left out."], "structure": {"cell": {"a": 10.424, "b": 10.439, "c": 7.37, "beta": 134.87}, "sites": [["Sc", "4g", 0, 0.2464, 0], ["Sc", "4h", 0, 0.2528, 0.5], ["Sc", "4i", 0.2491, 0, 0.4965], ["Sc", "4i", 0.2511, 0, 0.0072], ["P", "2a", 0, 0, 0], ["P", "4f", 0.25, 0.25, 0.5], ["S", "2b", 0, 0.5, 0], ["S", "2d", 0, 0.5, 0.5], ["S", "4e", 0.25, 0.25, 0]], "relaxed_in": "r²SCAN", "starting_structure": "a calculated one from the Alexandria database"}, "values": {"plasma_frequency_eV": 2.99, "rms_fermi_velocity_1e5_m_per_s": 4.02, "resistivity_times_mean_free_path_1e-16_ohm_m2": 24.6, "lowest_plasma_frequency_eV": 2.83, "highest_plasma_frequency_eV": 3.19, "resistivity_times_mean_free_path_along_best_axis_1e-16_ohm_m2": 22.2, "resistivity_times_mean_free_path_along_worst_axis_1e-16_ohm_m2": 27.0}, "ground_state": {"method": "r²SCAN", "program": "dft", "energy_above_hull_meV_per_atom": 16, "magnetic_order": "none"}, "notes_on_the_results": {"notes": ["The plasma frequency is 3.19 eV at 20° from the normal to the bc plane, 2.95 along b and 2.83 at 20° from c, with a root mean square of 2.99. On their own k-mesh, these sums have 0.40 states per eV and atom at the Fermi level.", "The resistivity times λ is 22.2 × 10⁻¹⁶ Ω m² at 18° from the normal to the bc plane, 25.1 along b and 27.0 at 18° from c, with a harmonic mean of 24.6."]}, "run_times": {"this_property": ["r²SCAN single point with band energies, 7 runs (15 atoms, 180 k-points): from 18 s (bands at 91 k-points) to 66 s (bands at 1,550 k-points) on 16 vCPUs (AMD EPYC), summing to 4.0 min.", "BoltzTraP2, band interpolation and Boltzmann transport, 4 runs (15 atoms, 6 bands): from 4 s (205 irreducible k-points) to 12 s (1,550 irreducible k-points) on 4 vCPUs (AMD EPYC), summing to 26 s.", "Together these used 65 vCPU-minutes."]}}